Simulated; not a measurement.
{"title": "A matched pair for the selective deposition of SiGe or Ge: GeCl₄, with no inhibitor, on H-terminated SiGe and on SiO₂", "precursor": "GeCl₄ [germanium tetrachloride]", "series": ["Selective deposition: GeCl₄ [germanium tetrachloride], with no inhibitor, on two surfaces. The first is each member in turn, and the second is amorphous SiO₂ with 4.1 OH per nm²", "Selective deposition: each precursor, with no inhibitor, on two surfaces. The first is Si₀.₅Ge₀.₅(100)-(2×1), with one H on each dimer atom, and the second is amorphous SiO₂ with 4.1 OH per nm²"], "method": "Plane-wave PAW DFT, on periodic slabs. Learned potentials quenched any glass and proposed the poses and paths, and r²SCAN+rVV10 refined the lowest, so it gives the structures, bond lengths and charges. The other functionals' energies are single points on those structures, with hybrids only where the slab has a gap. A lower pose or path may exist, and only a few sorts of first reaction were searched.", "known_errors": "Such calculations failed our test of whether they predict a measured selectivity. A kinetic rule, which we fixed beforehand, turned their energies into a call of growth on one surface, on the other, or with no selectivity. It was right for 22 of 50 published cases (44%), where always saying “no selectivity” is right for 25. Of the 25 selective cases it got 6 and had 3 backwards, and it called 9 of the other 25 selective. Where all the functionals agreed it was right for 19 of 38. On 24 further cases it got 11, as does that same guess. This tests the slabs, the energies and that rule together, and says nothing of any one energy's accuracy. The simpler comparisons of rates that are given here weren't tested themselves, and neither they nor the methods' agreement should be read as a forecast of whether or where a film grows. Each surface is one small, ideal patch, which is taken to stay as it is. A rate is that of the most reactive site that was found, however scarce, so a face with few such sites can seem as reactive as one with many. Steps, grain boundaries, dirt, later reactions, the precursor's decomposition in the gas and the growth of nuclei are left out, so a ratio of first steps' rates isn't a film's selectivity. This method's transition states missed our check against measurements: r²SCAN+rVV10 put 18 of 19, mostly of small molecules on silicon and metals, lower against the gas than experiments do, and was off by 0.38 eV on average (76% of their mean size, or 3.7 decades in a rate at 250 °C), and rev-vdW-DF2 by 0.30 eV (59%). A second check judged r²SCAN+rVV10's mean errors by pass marks that we fixed beforehand. Its measurements are mostly of small molecules, and its desorptions mostly of weakly bound ones, near 200 K. The 55 free-energy barriers to desorption from metals were 22% off, mostly too high, which passes, but is no better than guessing one value for all (rev-vdW-DF2 was 30% off, mostly too low, and misses). Without Au and Ag r²SCAN+rVV10's error is 32%, which would miss. The 31 on bare oxides and graphite were 18% off, which passes (rev-vdW-DF2 was 29% off, and misses). The 20 prefactors of desorption were 1.5 decades off, mostly too high, which only just passes, but is no better than guessing one value for all. The 16 free-energy barriers to a first reaction on metals were 26% off, mostly too low, which misses (rev-vdW-DF2 was 26% off, mostly too low, and misses). The 14 free-energy barriers to a layer's decomposition on metals were 51% off, mostly too high, which misses, and is no better than guessing one value for all (rev-vdW-DF2 was 50% off, and misses). The worst was four times too high, in a perfect layer that left its fragments no free site, and 3 more layers gave no value. The 10 chances that a precursor reacts at a collision were 4.2 decades off, too high in 8, which misses, and is no better than guessing one value for all (rev-vdW-DF2 was 4.0 decades off, too high in 8, and misses). About half of those references are our estimates from the dose that saturates a face, whereas the calculation is for its best site. The 12 chances that H₂ or CH₄ reacts at a collision with a metal were 1.6 decades off, too high in 12, which passes (rev-vdW-DF2 was 1.0 decades off, too high in 10, and passes). The 43 full layers' densities were 27% off, which misses. On metals the outcome was right for 42 of 43 molecules that react on heating, and 18 of 27 that leave whole, which misses. Another 5 of its slowest cases hadn't ended. No rate was checked for a precursor of Mo, Ru or Hf, on a native oxide, or for any precursor on a layer. Our H-terminated SiGe(100) is taken to keep all its H, but a dimer's loss of H₂ costs only 1.7 eV on average in r²SCAN+rVV10. So a hot face has some bare dimers, whose reactions are left out, and can outweigh those that are given. The SiO₂ slab isn't in its lowest form. The values here count from the slab as it was prepared, unless they say otherwise.", "definitions": "Energies are electronic ones, in eV, with no zero-point term. A binding energy, a top and a reaction energy count from the surface and the molecule apart, and are negative where they lie lower. A reaction's top is its highest saddle, or what stands in for one, and its products may lie higher still. Its barrier is that top above the whole molecule's bound state, as it's given. No barrier was searched between that state and the gas or a path's start, so the desorption barrier is taken as the binding's size. A reaction's values are those of the site where its path was followed, and its product may lie lower at another. A table of the fastest reaction's rates takes each method's own fastest at each temperature. A star marks what is bound to the surface, and ·H a molecule or ligand that has taken up a hydrogen.", "rates": {"about": "Rates are by transition-state theory, from each named method's energies on r²SCAN+rVV10's structures, with a value for each temperature. The spread is the range of the methods' logarithms. rev-vdW-DF2 and optB88-vdW are close kin, so their agreement shows little. Gases are ideal, with their translation, rigid rotation, symmetry number and spin. Calculated vibrations are r²SCAN+rVV10's harmonic ones, of the whole molecule and of the surface's light atoms that it engages. A small imaginary one counts as real, and any under 50 cm⁻¹ is raised to that. Estimated vibrations come from a rule of ours, which turns a gas's rigid motions into soft vibrations and is fitted to calculated ones, so their prefactors are only typical ones. On 919 calculated states, most of them outside that fit, it misses the free energy's thermal part by 12% on average (about 13-fold in a rate at 280 °C), and by far more with bulky ligands, so it's shifted to match a like calculated state where there is one. Every site is taken to cover 0.2 nm², to match the calculated one, to ignore its neighbours and to trap each molecule that strikes it while it's empty. Desorption follows from that by detailed balance. “At once” marks a constant over kT/h, about 10¹³ s⁻¹, where this theory fails and no spread is given. A reaction's rate is how fast an unreacted site is converted for good, if that were its only reaction. A product can fall back until its by-product leaves, or until a further step uses it up, which is assumed to take a second. Only the time that a site spends unreacted is counted, so a rate can exceed that step's. The rate includes the wait for a molecule, so it can't exceed the collisions, and methods that all reach that limit may still differ on the barrier. Tunnelling, other conformers and a weakly bound molecule's free gliding are left out, so the spread isn't the whole error. These are single steps on an ideal face, and not rates of growth.", "celsius": [400, 500, 600], "pressures_Pa": {"precursor": 10}}, "surfaces": {"H-terminated SiGe": {"is": "Si₀.₅Ge₀.₅(100)-(2×1), with one H on each dimer atom", "note": "The alloy is one random arrangement, with each layer half Ge and every dimer Si–Ge, whereas Ge gathers at a real face.", "slab's_band_edges_from_the_vacuum_eV": {"r²SCAN+rVV10": {"highest_filled": -5.06, "lowest_empty": -3.38}, "HSE06-D3(BJ)": {"highest_filled": -5.27, "lowest_empty": -3.2}}}, "SiO₂": {"is": "amorphous SiO₂ with 4.1 OH per nm²", "note": "This is one patch of 1.5 nm² of one glass, whose sites differ from each other and from other patches'. It has strained small rings, and hollows about 5 Å deep.", "its_form_here": "These are the values of another form of the surface, 0.02 eV below the prepared one in r²SCAN+rVV10, to which it relaxed once a molecule was taken off.", "slab's_band_edges_from_the_vacuum_eV": {"r²SCAN+rVV10": {"highest_filled": -7.93, "lowest_empty": -1.73}, "HSE06-D3(BJ)": {"highest_filled": -8.87, "lowest_empty": -1.55}}}}, "precursor_on_the_clean_surfaces": {"H-terminated SiGe": {"cell": "1.22 nm², 80 atoms before the gas, 2×2 k-points and 510 eV", "whole_molecule": {"held_by": "no bond or hydrogen bond, going by distances", "shortest_distances_Å": {"its Ge to the face's H": 3.06}, "binding_energy_eV": {"r²SCAN+rVV10": -0.35, "rev-vdW-DF2": -0.32, "optB88-vdW": -0.46, "HSE06-D3(BJ)": -0.52, "ωB97M-V": -0.46, "spread": "0.20 eV (57%)"}, "vibrations": "calculated", "desorption": {"log10_rate_constant_per_second": {"r²SCAN+rVV10": ["at once", "at once", "at once"], "rev-vdW-DF2": ["at once", "at once", "at once"], "optB88-vdW": [13.1, "at once", "at once"], "HSE06-D3(BJ)": [12.7, 13.0, "at once"], "ωB97M-V": [13.1, "at once", "at once"]}}}, "fastest_reaction_by_r²SCAN+rVV10_at_500_C": {"equation": "Ge–H* + GeCl₄ → Ge–Cl* + GeHCl₃", "doubts": ["Some of these results are doubtful; see the notes after them."], "sort": "a swap of its Cl for the hydrogen of the face's Ge–H", "lengths_at_its_top_Å": {"Ge–H, parting": 1.87, "Ge–Cl, forming": 2.75, "Ge–H, forming": 1.6}, "barrier_eV": {"r²SCAN+rVV10": 1.17, "rev-vdW-DF2": 0.97, "optB88-vdW": 0.95, "HSE06-D3(BJ)": 1.2, "spread": "0.25 eV (21%)"}, "top_eV": {"r²SCAN+rVV10": 0.82, "rev-vdW-DF2": 0.65, "optB88-vdW": 0.49, "HSE06-D3(BJ)": 0.68, "spread": "0.33 eV (40%)"}, "reaction_energy_with_the_by_product_in_the_gas_eV": {"r²SCAN+rVV10": -0.24, "rev-vdW-DF2": -0.3, "optB88-vdW": -0.33, "HSE06-D3(BJ)": -0.3, "spread": "0.09 eV (38%)"}, "desorption_barrier_of_the_by_product_eV": {"r²SCAN+rVV10": 0.31, "rev-vdW-DF2": 0.28, "optB88-vdW": 0.39, "HSE06-D3(BJ)": 0.42, "spread": "0.14 eV (45%)"}, "vibrations": "calculated", "log10_prefactor_per_second_at_500_C": 12.4, "notes_on_the_results": {"doubts": ["Another proposed path, which might be lower, came to nothing in DFT."]}}, "log10_rate_of_the_fastest_reaction_per_site_per_second": {"r²SCAN+rVV10": [-6.0, -5.1, -4.4], "rev-vdW-DF2": [-4.8, -4.0, -3.5], "optB88-vdW": [-3.6, -3.0, -2.5], "HSE06-D3(BJ)": [-5.0, -4.2, -3.6], "spread": [2.4, 2.1, 1.9]}, "other_reactions": [{"equation": "Si–H* + GeCl₄ → Si–Cl* + GeHCl₃", "r²SCAN+rVV10": {"top_eV": 0.96, "reaction_energy_with_the_by_product_in_the_gas_eV": -0.4}}, {"equation": "Ge–H* + GeCl₄ → Ge–GeCl₃* + HCl", "r²SCAN+rVV10": {"reaction_energy_with_the_by_product_in_the_gas_eV": -0.42}, "notes_on_the_results": {"doubts": ["No path was found."]}}, {"equation": "GeCl₄ → GeCl₃* + Cl*", "r²SCAN+rVV10": {"top_eV": 1.22}, "notes_on_the_results": {"doubts": ["At 500 °C its product mostly falls back."]}}, {"equation": "GeCl₄ → GeCl₃* + Cl*, opening one of the face's Si–Ge bonds", "doubts": ["Some of these results are doubtful; see the notes after them."], "r²SCAN+rVV10": {"top_eV": 1.23}, "notes_on_the_results": {"doubts": ["At 500 °C its product mostly falls back.", "Another proposed path, which might be lower, came to nothing in DFT.", "Its path passes through a neutral GeHCl₃ with no bond to the face, and then climbs 0.85 eV. That molecule may desorb first, so this rate is an upper limit."]}}, {"equation": "Si–H* + GeCl₄ → Si–GeCl₃* + HCl", "r²SCAN+rVV10": {"top_eV": 1.25, "reaction_energy_with_the_by_product_in_the_gas_eV": -0.29}}]}, "SiO₂": {"cell": "1.45 nm², 101 atoms before the gas, 1×1 k-points and 540 eV", "whole_molecule": {"held_by": "1 hydrogen bond between its Cl and the face's H", "shortest_distances_Å": {"its Cl to the face's H": 2.28}, "bader_charge_of_the_bound_molecule_e": 0.04, "binding_energy_eV": {"r²SCAN+rVV10": -0.61, "rev-vdW-DF2": -0.56, "optB88-vdW": -0.81, "HSE06-D3(BJ)": -0.77, "ωB97M-V": -0.64, "spread": "0.25 eV (41%)"}, "vibrations": "calculated", "desorption": {"log10_prefactor_per_second_at_500_C": 15.5, "log10_rate_constant_per_second": {"r²SCAN+rVV10": [12.2, 12.6, 12.9], "rev-vdW-DF2": [12.6, 13.0, 13.2], "optB88-vdW": [10.7, 11.3, 11.8], "HSE06-D3(BJ)": [11.0, 11.6, 12.0], "ωB97M-V": [12.0, 12.4, 12.8], "spread": [1.9, 1.7, 1.4]}}}, "fastest_reaction_by_r²SCAN+rVV10_at_500_C": {"equation": "O–H* + GeCl₄ → O–GeCl₃* + HCl", "sort": "exchange of its Cl with the face's O–H", "lengths_at_its_top_Å": {"O–H, parting": 0.99, "Ge–Cl, parting": 2.64, "H–Cl, forming": 2.06, "Ge–O, forming": 1.89}, "barrier_eV": {"r²SCAN+rVV10": 0.99, "rev-vdW-DF2": 1.03, "optB88-vdW": 1.16, "HSE06-D3(BJ)": 1.19, "ωB97M-V": 1.14, "spread": "0.20 eV (20%)"}, "top_eV": {"r²SCAN+rVV10": 0.38, "rev-vdW-DF2": 0.47, "optB88-vdW": 0.35, "HSE06-D3(BJ)": 0.41, "ωB97M-V": 0.5, "spread": "0.15 eV (39%)"}, "reaction_energy_with_the_by_product_in_the_gas_eV": {"r²SCAN+rVV10": 0.16, "rev-vdW-DF2": 0.21, "optB88-vdW": 0.1, "HSE06-D3(BJ)": 0.11, "ωB97M-V": 0.09, "spread": "0.12 eV (75%)"}, "desorption_barrier_of_the_by_product_eV": {"r²SCAN+rVV10": 0.38, "rev-vdW-DF2": 0.32, "optB88-vdW": 0.38, "HSE06-D3(BJ)": 0.36, "ωB97M-V": 0.32, "spread": "0.06 eV (16%)"}, "vibrations": "calculated", "log10_prefactor_per_second_at_500_C": 11.5}, "log10_rate_of_the_fastest_reaction_per_site_per_second": {"r²SCAN+rVV10": [-3.1, -2.7, -2.4], "rev-vdW-DF2": [-3.8, -3.3, -3.0], "optB88-vdW": [-2.9, -2.5, -2.2], "HSE06-D3(BJ)": [-3.4, -2.9, -2.6], "ωB97M-V": [-4.0, -3.5, -3.1], "spread": [1.1, 1.0, 0.9]}}}, "comparison": {"about": "These are calculated steps on ideal slabs, and no forecast of whether or where a film grows, even where the methods agree. A rule that we built on such steps called 22 of 50 published cases of selective deposition rightly (44%), where always saying “no selectivity” gets 25. What follows comes from the same states as the rates above. The precursor's uptake is how often an empty site gains it for at least a second. Where the bound molecule stays that long, every collision is assumed to count, less any that a calculated saddle before that state turns back. Otherwise it's the collisions times the chance of its likeliest reaction that leaves its central atom there. It has a range where a product can fall back or carry that atom off, or where the whole molecule, if it ignored its neighbours, would fill most sites but leaves within a second, as the further step that uses that state up takes a second or no time. Where r²SCAN+rVV10 has a by-product leave within that second, its calculated exit is the further step, and gives no range.", "log10_of_the_precursor's_uptake_on_H-terminated SiGe_over_that_on_SiO₂": {"r²SCAN+rVV10": ["-6.0 to -3.0", "-5.3 to -2.4", "-4.5 to -2.0"], "rev-vdW-DF2": ["-4.1 to -1.0", "-3.6 to -0.7", "-3.1 to -0.5"], "optB88-vdW": ["-4.1 to -0.7", "-3.7 to -0.5", "-3.1 to -0.3"], "HSE06-D3(BJ)": ["-4.7 to -1.6", "-3.9 to -1.3", "-3.3 to -1.0"], "spread": [2.3, 1.9, 1.7]}, "at_500_C": "By r²SCAN+rVV10, on H-terminated SiGe the precursor is taken up by reacting (Si–H* + GeCl₄ → Si–GeCl₃* + HCl), at about 10^-8 s⁻¹, or at about 10^-5 s⁻¹ if the product of another path (Ge–H* + GeCl₄ → Ge–Cl* + GeHCl₃), which can fall back or desorb, is used up at once. On H-terminated SiGe every H is taken to stay, but some may leave as H₂ at this temperature, and the uptake at the freed atoms, which is left out, could be far faster and so overturn any lead of the other face's. On H-terminated SiGe a reaction whose path wasn't found could be faster. On SiO₂ the precursor is taken up by reacting (O–H* + GeCl₄ → O–GeCl₃* + HCl), at about 10^-3 s⁻¹. On SiO₂ part of that reaction's way has no calculated top, so the rate may be too high. Its calculated uptake is at least tenfold faster on SiO₂ by r²SCAN+rVV10 and HSE06-D3(BJ), but left undecided between the two by rev-vdW-DF2 and optB88-vdW."}, "run_times": {"about": "Measured hours of all the calculations that this pair draws on, most of which other records share. A card is a GPU.", "programs": ["dft", "dft", "PET-MAD-S 1.6.0", "simple-dftd3 1.7"], "r²SCAN+rVV10": {"core_hours": 337.01}, "rev-vdW-DF2": {"core_hours": 17.38}, "optB88-vdW": {"core_hours": 17.28}, "HSE06-D3(BJ)": {"core_hours": 103.51}, "ωB97M-V": {"core_hours": 130.7, "card_hours": 0.01}, "searches, and other runs": {"core_hours": 111.67, "card_hours": 0.15}}}